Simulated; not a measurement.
{"formula": "MnNiRhIn", "space_group": "F-43m", "property": "optical response and colour of a metal", "method": {"name": "r²SCAN", "program": "dft", "known_error": "In our tests on 21 metals, its reflectance near 633 nm missed the measured one by 4 percentage points in the median, but by 19 to 28 in copper, TiN and AuAl₂, and in an earlier test by 38 in VN."}, "notes": ["The spectrum is that of independent particles, without local fields or spin–orbit coupling. The free electrons' damping isn't calculated, but taken as 0.1 eV. The transitions between bands are smeared by 0.1 eV, and their lifetimes, which would smooth peaks and dips, are left out.", "A reflectance is a flat surface's at normal incidence, and the colour is that of its mirror reflection in daylight. They and ε are means over polarisations. The film is free-standing and has that mean ε, and the sunlight is AM1.5G. The sphere is far smaller than the wavelength, and a value for a range is a mean over photon energy. The dip is the lowest clear local minimum from 390 to 750 nm, and its place is only rough.", "These are the figures of the magnetic order that is given, and can change much with that order. The plasma energy and colour can be far off if the moments are false.", "The lowest plasmon is taken as the first energy at which ε₁ rises through zero with an ε₂ under 2, or under 5 if that zero is sharp. The strongest peak of energy loss can lie far higher. Over 8 eV ε₁ often grazes zero, so the plasmon can be many eV wide, and another zero could have counted. Its energy hasn't been tested against measurement.", "The remaining notes are on the crystal's structure and ground state.", "r²SCAN can give a metal moments that are too large, or that the real one lacks, and can choose the wrong order."], "structure": {"cell": {"a": 6.161}, "sites": [["Mn", "4a", 0, 0, 0], ["Ni", "4c", 0.25, 0.25, 0.25], ["Rh", "4d", 0.75, 0.75, 0.75], ["In", "4b", 0.5, 0.5, 0.5]], "relaxed_in": "r²SCAN", "starting_structure": "a calculated one from the Open Quantum Materials Database"}, "values": {"unscreened_plasma_energy_of_free_electrons_eV": 5.67, "lowest_plasmon_eV": 13.48, "interband_onset_eV": null, "reflectance_percent": {"450 nm": 44, "550 nm": 46, "633 nm": 52, "650 nm": 53}, "permittivity_at_633_nm": {"ε1": -2.5, "ε2": 15}, "dip_in_reflectance": {"wavelength_nm": 410, "reflectance_percent": 36}, "interband_ε2": {"0.5 eV": 31, "0.75 eV": 18, "1 eV": 14, "1.25 eV": 15, "1.5 eV": 17, "2 eV": 14, "3 eV": 8.8, "5 eV": 7.2}, "plasmonic_quality_−ε1/ε2_at_633_nm": 0.17, "colour_CIELAB": {"L*": 75, "a*": 1, "b*": 5, "C*": 5}, "sunlight_absorbed_by_an_opaque_piece_percent": 43, "daylight_through_a_10_nm_film_percent": 33, "absorption_of_a_small_sphere_in_water_um2_per_um3": {"400 to 700 nm": 20, "700 to 1350 nm": 7.5}, "mean_interband_ε2_from_800_to_2500_nm": 17}, "ground_state": {"method": "r²SCAN", "program": "dft", "energy_above_hull_meV_per_atom": 40, "magnetic_order": "ferromagnetic"}, "notes_on_the_results": {"notes": ["The mean ε₁ first rises through zero at 2.25 eV, but with an ε₂ of 13 that is too damped to count as a plasmon. The lowest zero that is sharp, or has little loss, is the plasmon at 13.48 eV.", "Up to 8 eV, the mean ε₂ of the transitions between bands has local peaks of 18 at 1.6 eV and 15 at 3.7 eV. It is already over 1 at 0.3 eV, the lowest energy that is looked at, so no onset is given. A clear window, in which it stays under 1 just above the plasmon, is looked for only where the plasmon lies under 5 eV.", "Between 0.5 and 5 eV, a small sphere of it in water absorbs with its most prominent peak at 2.88 eV, where its cross-section for each volume is 28 μm² per μm³ and ε is 0.68 + 9.2i. By 5 eV that cross-section has risen further, to 73. The sphere's plasmon needs ε₁ near −3.5 and a small ε₂."]}, "run_times": {"this_property": ["r²SCAN single point with independent-particle optics (4 atoms, 15×15×15 k-mesh, 70 bands, k·p interpolation between the k-points, spin-polarised): 1.9 min on 4 vCPUs (Intel Xeon)."]}}